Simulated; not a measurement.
{"formula": "IrPTe", "space_group": "Pbca", "property": "point defect", "of": {"defect": "Ge on P's site"}, "method": {"name": "r²SCAN supercell at one k-point, searched from several starting structures in PBEsol, corrected for its size, and set against HSE06's band edges", "program": "VASP 6.6.1, with our DFT code for the band edges and the permittivity, and pydefect 0.10.1 for the correction", "known_error": "Twenty-four acceptors' levels were 0.26 eV from measured ones on average, and mostly too deep; formation energies were 0.5 eV off for Schottky and Frenkel pairs, nearly all in halides, and a like calculation of neutral oxygen vacancies was 0.8 eV off."}, "notes": ["Charges from +1 to −1 were calculated, in a supercell of 96 atoms whose images lie 12.2 Å apart. There, at one mean-value k-point, away from Γ, VASP relaxed eight defect structures with PBEsol, and then, with r²SCAN, the best at each charge that the defect held. A relaxation stops, often at its first step in the second functional, once it is predicted to gain under 4 meV more in the first or 8 meV in the second, and that gain is counted. One that runs out of steps may have up to 50 meV left. The size correction (after Kumagai and Oba) uses a static permittivity of 20 to 24 by axis.", "This method can miss carriers that trap themselves on low-spin Co in its oxides, so it may miss one on Ir here, and a shallow level may in truth be deep.", "Only the nearest neighbours are listed, so longer bonds may be left out.", "The remaining notes are on the crystal's structure and ground state.", "A real form can lie above another if it is made at high pressure or temperature. DFT can also misrank two forms, as r²SCAN puts rutile above anatase, and hcp Co above bcc."], "caution": "Some of these results are doubtful; see the notes after them.", "structure": {"cell": {"a": 6.069, "b": 6.089, "c": 12.305}, "sites": [["Ir", "8c", 0.0209, 0.174, 0.1418], ["P", "8c", 0.123, 0.5455, 0.1898], ["Te", "8c", 0.1197, 0.2112, 0.9271]], "relaxed_in": "r²SCAN", "starting_structure": "a calculated one from the Materials Project"}, "values": {"host_band_gap_eV": 1.53, "stable_charges": [0, -1], "transition_levels": [{"charges": "0/-1", "above_valence_band_eV": 0.02, "below_conduction_band_eV": 1.51, "kind": "shallow acceptor"}], "formation_energy_with_fermi_level_at_valence_band_top_eV": {"0": 1.19, "-1": 1.2}, "formation_energy_with_fermi_level_in_mid_gap_eV": 0.44, "growth_for_these_energies": {"favours_the_defect": "most", "chemical_potentials_from_elements_at_0_K_eV": {"Ge": -0.48, "P": -0.89}, "in_equilibrium_with": ["the phases into which the crystal would decompose, in its place", "solid IrP₂ from the Materials Project", "solid IrTe₂ from the Materials Project", "solid GeIrTe from Alexandria"]}}, "ground_state": {"method": "r²SCAN", "program": "our DFT code", "energy_above_hull_meV_per_atom": 36, "magnetic_order": "none"}, "notes_on_the_results": {"notes": ["Aligned by the mean electrostatic potential, HSE06's valence-band top lies 0.38 eV below r²SCAN's, and its conduction-band bottom 0.10 eV above r²SCAN's, whose gap is 1.05 eV with the supercell's settings. These values leave out spin–orbit coupling, which hardly changes the ground state's gap. Unless it is said below, a deep level stays put while those edges move, so its depth changes by that edge's shift.", "The level (0/−1) is shallow: no deeper state of its hole was found by a search that began in PBEsol, and a hydrogen-like model with a calculated band mass of 0.62 free-electron masses binds it by roughly 0.018 eV.", "At a charge of −1, it has 3 Ir at 2.48 Å and 1 Te at 2.63 Å, where P had 3 Ir at 2.37 to 2.42 Å and 1 Te at 2.54 Å.", "These energies put the crystal 36 meV per atom above its competing phases of other formulas, so it is taken as level with them, which narrows the chemical potentials' range or fixes them.", "With the Fermi level at the valence-band top, the formation energy is 1.36 eV at a charge of +1. By these runs that charge is never stable, and in a larger cell the defect may not keep it.", "With the Fermi level less than 0.33 eV below the conduction-band bottom its energy is below zero, so it would form until it had pushed the Fermi level back.", "The remaining notes are on the crystal's structure and ground state.", "Another structure of this formula, one built by analogy with a form of IrAsTe, in space group P2_13, lies 28 meV per atom below the crystal.", "Without spin–orbit coupling, a narrow gap in r²SCAN of a compound of Sb, Te, Hg or Tl can be too wide as well as too narrow."]}, "run_times": {"this_property": ["Our DFT code, r²SCAN single point (24 atoms, 24 k-points): 15 s on 4 vCPUs (AMD EPYC).", "Our DFT code, HSE06 single point with band energies (24 atoms, 75 k-points, bands at 4 k-points): 6.2 min on 32 vCPUs (AMD EPYC).", "Our DFT code, r²SCAN single point with band energies (24 atoms, 75 k-points, bands at 4 k-points): 10 s on 16 vCPUs (AMD EPYC).", "Our DFT code, r²SCAN DFPT Γ-point phonons, permittivity and Born charges with their ground state (24 atoms, 48 k-points, further k-points of its own for the field's response): 3.3 min on 16 vCPUs (AMD EPYC).", "pydefect, finite-size charge corrections, 8 runs: 2 s each on 4 vCPUs (Intel Xeon), summing to 16 s.", "Its runs, timed or not, include those on the perfect crystal, and any on an element, but not those behind its hull of competing phases."]}}